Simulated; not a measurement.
{"formula": "MoMnAl2", "space_group": "P4mm", "property": "electric field gradients and quadrupole couplings", "method": {"name": "r²SCAN", "program": "dft", "known_error": "In our tests on 74 crystals, none a known magnet or with a U, 83 quadrupole couplings lay typically 10% from the measured ones, but small ones can be far off, and in four salts with nearly degenerate d orbitals Fe's Mössbauer splittings were mostly 1.6 to 3 times too large."}, "notes": ["The gradients are for atoms at rest. Vzz is the tensor's principal value of largest size. A coupling is the size of eQVzz/h, for the isotope's tabulated quadrupole moment Q (Stone, IAEA, INDC(NDS)-0833, 2021). A site's number counts its element's sites in the structure's order.", "The gradients are those of the magnetic state, whose order, uneven filling of the orbitals or slight distortion can give a site a gradient or an asymmetry that the structure's symmetry forbids. Where it makes a site's atoms differ, the largest is given. An NQR line leaves out the hyperfine field of that order, which would split it."], "caution": "Some of these results are doubtful; see the notes after them.", "values": {"sites": {"Mo": {"Vzz_1e21_V_per_m2": 3.75, "asymmetry": 0.0, "isotope": "95Mo", "quadrupole_coupling_size_MHz": 1.99, "highest_NQR_line_MHz": 0.598}, "Mn": {"Vzz_1e21_V_per_m2": -2.6, "asymmetry": 0.0, "isotope": "55Mn", "quadrupole_coupling_size_MHz": 20.7, "highest_NQR_line_MHz": 6.22}, "Al1": {"Vzz_1e21_V_per_m2": -0.73, "asymmetry": 0.0, "Vzz_axis": "along c (towards a neighbouring Mo)", "isotope": "27Al", "quadrupole_coupling_size_MHz": 2.6, "highest_NQR_line_MHz": 0.78}, "Al2": {"Vzz_1e21_V_per_m2": -0.66, "asymmetry": 0.0, "Vzz_axis": "along c (towards a neighbouring Mn)", "isotope": "27Al", "quadrupole_coupling_size_MHz": 2.35, "highest_NQR_line_MHz": 0.704}}}, "structure": {"cell": {"a": 3.017, "c": 5.973}, "sites": [["Mo", "1a", 0, 0, 0], ["Mn", "1b", 0.5, 0.5, 0.2371], ["Al", "1a", 0, 0, 0.4595], ["Al", "1b", 0.5, 0.5, 0.7349]], "relaxed_in": "r²SCAN", "starting_structure": "a calculated one from the Alexandria database"}, "ground_state": {"method": "r²SCAN", "program": "dft", "energy_above_hull_meV_per_atom": 182, "magnetic_order": "antiferromagnetic", "kind_of_order_is_decided_in_this_method": false}, "notes_on_the_results": {"notes": ["By Löwdin's projections, Al1's p orbital along the axis of Vzz holds 0.81 electrons, and the two across it 0.75 each on average; Al2's p orbital along the axis of Vzz holds 0.82 electrons, and the two across it 0.72 each on average. These counts move charge from anions to cations, so they compare only between sites with like neighbours, and to about 0.03 electron. In our tests an imbalance of under 0.2 electron followed the gradient poorly.", "At Mo and Mn, a coarser mesh of k-points may change the gradient by up to a quarter, or by 0.04 × 10²¹ V/m² where it is small.", "The remaining notes are on the crystal's structure and ground state.", "The magnetic order is undecided, since the lowest states are too close to rank with confidence. DFT often gives a metal weak moments that the real one lacks, so this one's may not be real."]}, "run_times": {"this_property": ["r²SCAN single point with electric field gradients, 2 runs (8 atoms, spin-polarised): 25 s (1,694 k-points) and 63 s (3,528 k-points) on 16 vCPUs (Intel Xeon).", "r²SCAN single point (8 atoms, 1,936 k-points, spin-polarised): 45 s on 16 vCPUs (Intel Xeon).", "Together these used 35 vCPU-minutes."]}}